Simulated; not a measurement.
{"formula": "ZrCoSb", "space_group": "F-43m", "property": "elastic stiffness", "method": {"name": "r²SCAN, from the stresses under strains of about 1% with the atoms relaxed, at 0 K", "program": "dft", "known_error": "In our tests of r²SCAN on semiconductors and insulators without moments, the bulk modulus was typically 6% from the measured one (167 crystals), and the shear modulus 4%, mostly too high (57)."}, "notes": ["The constants are the independent ones, in Voigt's notation.", "The first three moduli are a polycrystal's, as Hill's means of Reuss's and Voigt's bounds, and they give the sound speeds and the Debye temperature. The hydrostatic bulk modulus is a single crystal's, in the limit of zero pressure. The minimum conductivity is Cahill's estimate of what vibrations alone would carry in the same solid fully disordered, at high temperature, and isn't the crystal's.", "An elastically stable crystal can still have unstable vibrations.", "The values leave out spin–orbit coupling.", "The remaining notes are on the crystal's structure and ground state.", "The gap in r²SCAN is typically 20 to 30% too narrow, by our tests."], "values": {"bulk_modulus_GPa": 146, "shear_modulus_GPa": 86.2, "young_modulus_GPa": 216, "poisson_ratio": 0.25, "elastically_stable": true, "elastic_constants_GPa": {"C11": 293, "C12": 72.6, "C44": 73.0}, "density_g_per_cm3": 8.1, "hydrostatic_bulk_modulus_GPa": 146, "bulk_modulus_bounds_GPa": [146, 146], "shear_modulus_bounds_GPa": [84.4, 87.9], "universal_anisotropy_index": 0.21, "bulk_over_shear_modulus": 1.7, "young_moduli_along_x_y_z_GPa": [264, 264, 264], "linear_compressibilities_along_x_y_z_per_TPa": [2.28, 2.28, 2.28], "longitudinal_sound_speed_km_per_s": 5.68, "transverse_sound_speed_km_per_s": 3.26, "mean_sound_speed_km_per_s": 3.62, "debye_temperature_K": 407, "minimum_lattice_thermal_conductivity_W_per_m_K": 0.97}, "measured": ["The measured bulk modulus is 135 GPa (quoted by Silpawilawan, thesis, 2020).", "The measured isotropic Young's modulus is 201 GPa (quoted by Allan et al., arXiv:2204.03759, 2022).", "The measured longitudinal speed of sound is 5.54 ± 0.39 km/s, at room temperature, by ultrasonic pulse-echo, on a polycrystal (Silpawilawan, thesis, 2020).", "The measured transverse speed of sound is 3.12 ± 0.22 km/s, at room temperature, by ultrasonic pulse-echo, on a polycrystal (Silpawilawan, thesis, 2020).", "The measured Debye temperature is 392 K, on a polycrystal (quoted by Wang et al., Physical Chemistry Chemical Physics, 2024).", "Crystals usually soften as they warm, so a modulus that is measured at room temperature tends to lie below the true one at 0 K.", "Measured: Young's modulus 207 GPa (half-Heusler, polycrystal, PEM).", "Measured: longitudinal speed of sound 5.545 km/s (polycrystal, 96% dense, ultrasonic pulse-echo).", "Measured: longitudinal speed of sound 5.488 km/s (half-Heusler, ceramic).", "Measured: mean speed of sound 3.474 km/s (polycrystal, 96% dense, ultrasonic pulse-echo).", "Measured: transverse speed of sound 3.134 km/s (quoted via Li et al. 2015).", "Measured: transverse speed of sound 3.123 km/s (polycrystal, 96% dense, ultrasonic pulse-echo)."], "structure": {"cell": {"a": 6.065}, "sites": [["Zr", "4a", 0, 0, 0], ["Co", "4c", 0.25, 0.25, 0.25], ["Sb", "4b", 0.5, 0.5, 0.5]], "relaxed_in": "r²SCAN", "starting_structure": "a calculated one from the Open Quantum Materials Database"}, "ground_state": {"method": "r²SCAN", "program": "dft", "energy_above_hull_meV_per_atom": 0, "magnetic_order": "none"}, "run_times": {"this_property": ["r²SCAN relaxation in a fixed cell for the elastic constants, 2 runs (3 atoms, 7×7×7 k-mesh, 3 steps): 12 to 13 s each on 4 vCPUs (AMD EPYC)."]}}